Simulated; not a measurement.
{"formula": "LaNi2Cu", "space_group": "R-3m", "property": "Bader charges", "method": {"name": "r²SCAN, with Bader's analysis of the density", "program": "our DFT code", "known_error": "In our tests on over 100 crystals, our DFT code's and VASP's mean charges of an element differed by 0.01 e in the median, and by about 0.3 e at most, in perchlorates, where our DFT code's match a calculation with all the electrons."}, "notes": ["Sites are numbered by element in the order of the structure's list, and are given only where an element's atoms differ by 0.05 e or more.", "A Bader charge is not an oxidation state: in a salt it's usually smaller, and in an alloy it also counts how the atoms share the space.", "Our own script averages the atoms' charges, and gives any maximum of the density on a bond between two like atoms of a non-metal or metalloid to those atoms.", "Electrons between the atoms, as in an electride, count as an atom's unless the density has a maximum there."], "values": {"mean_charges_e": {"La": 1.24, "Ni": -0.47, "Cu": -0.3}, "charges_of_unlike_sites_e": {"La1": 1.42, "La2": 1.15, "Cu1": -0.45, "Cu2": -0.23}, "mean_basin_volumes_Å3": {"La": 19.8, "Ni": 14.3, "Cu": 13.6}}, "structure": {"cell": {"a": 5.097, "c": 24.833}, "sites": [["La", "3a", 0, 0, 0], ["La", "6c", 0, 0, 0.1361], ["Ni", "18h", 0.1657, 0.8343, 0.4142], ["Cu", "3b", 0, 0, 0.5], ["Cu", "6c", 0, 0, 0.3326]], "relaxed_in": "r²SCAN", "starting_structure": "a calculated one from the Alexandria database"}, "ground_state": {"method": "r²SCAN", "program": "our DFT code", "energy_above_hull_meV_per_atom": 14, "magnetic_order": "none"}, "run_times": {"this_property": ["Our DFT code, r²SCAN single point with Bader charges (12 atoms, 500 k-points): 40 s on 4 vCPUs (AMD EPYC)."]}}